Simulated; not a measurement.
{"formula": "RbCd4As3", "space_group": "R-3m", "property": "electric field gradients and quadrupole couplings", "method": {"name": "r²SCAN+rVV10", "program": "dft", "known_error": "In our tests on 74 crystals, 83 quadrupole couplings of various elements lay typically 10% from the measured ones, and within 25% four times in five, though small ones can be far off."}, "notes": ["The gradients are for atoms at rest. Vzz is the tensor's principal value of largest size. A coupling is the size of eQVzz/h, for the isotope's tabulated quadrupole moment Q (Stone, IAEA, INDC(NDS)-0833, 2021). A site's number counts its element's sites in the structure's order.", "The remaining notes are on the crystal's structure and ground state.", "A real form can lie above another if it is made at high pressure or temperature. DFT can also misrank two forms, as r²SCAN puts rutile above anatase, and hcp Co above bcc."], "caution": "Some of these results are doubtful; see the notes after them.", "structure": {"cell": {"a": 4.483, "c": 36.836}, "sites": [["Rb", "3a", 0, 0, 0], ["Cd", "6c", 0, 0, 0.1976], ["Cd", "6c", 0, 0, 0.4134], ["As", "3b", 0, 0, 0.5], ["As", "6c", 0, 0, 0.2695]], "relaxed_in": "r²SCAN+rVV10", "starting_structure": "a measured one from the Crystallography Open Database"}, "values": {"sites": {"Rb": {"Vzz_1e21_V_per_m2": -3.39, "asymmetry": 0.0, "isotope": "87Rb", "quadrupole_coupling_size_MHz": 10.9, "highest_NQR_line_MHz": 5.47}, "Cd1": {"Vzz_1e21_V_per_m2": -8.06, "asymmetry": 0.0}, "Cd2": {"Vzz_1e21_V_per_m2": 16.2, "asymmetry": 0.0}, "As1": {"Vzz_1e21_V_per_m2": -6.3, "asymmetry": 0.0, "Vzz_axis": "along c", "isotope": "75As", "quadrupole_coupling_size_MHz": 47.4, "highest_NQR_line_MHz": 23.7}, "As2": {"Vzz_1e21_V_per_m2": 2.65, "asymmetry": 0.0, "Vzz_axis": "along c (towards a neighbouring Cd)", "isotope": "75As", "quadrupole_coupling_size_MHz": 19.9, "highest_NQR_line_MHz": 9.97}}}, "ground_state": {"method": "r²SCAN+rVV10", "program": "dft", "energy_above_hull_meV_per_atom": 6, "magnetic_order": "none"}, "notes_on_the_results": {"notes": ["By Löwdin's projections, As1's p orbital along the axis of Vzz holds 1.64 electrons, and the two across it 1.54 each on average; As2's p orbital along the axis of Vzz holds 1.52 electrons, and the two across it 1.55 each on average. These counts move charge from anions to cations, so they compare only between sites with like neighbours, and to about 0.03 electron. In our tests an imbalance of under 0.2 electron followed the gradient poorly.", "At Rb, Cd1 and Cd2, a coarser mesh of k-points may change the gradient by up to a quarter, or by 0.04 × 10²¹ V/m² where it is small.", "The remaining notes are on the crystal's structure and ground state.", "The crystal lies 6 meV per atom above another structure of this formula, one from our own calculations in space group Cmcm.", "The ground state's bands, in r²SCAN+rVV10, touch or overlap only slightly, and that functional can close a real gap."]}, "run_times": {"this_property": ["r²SCAN+rVV10 single point with electric field gradients, 2 runs (8 atoms): 14 s (968 k-points) and 18 s (2,000 k-points) on 16 vCPUs (AMD EPYC).", "r²SCAN+rVV10 single point (8 atoms, 432 k-points): 26 s on 4 vCPUs (AMD EPYC).", "Together these used 10 vCPU-minutes."]}}